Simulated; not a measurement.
{"material": "amorphous Hf₈₄Mg₁₆ oxynitride with 21% N", "nominal_atomic_percent": {"Hf": 31.52, "Mg": 6.0, "N": 13.12, "O": 49.36}, "how_its_cells_were_made": "The learned potential PET-MAD-S 1.6 cooled 6 melts of about 101 atoms (starting temperature 4200 to 4500 K) at 93 to 300 K/ps, with its pressure corrected to DFT's, to 45% of their starting temperature, and then to 300 K in a few ps. VASP, in r²SCAN+rVV10 without spin, then relaxed each glass's atoms and volume at 0 K. Springs kept the hot anions from pairing. So fast a quench leaves more disorder than a real glass has, and the composition may really crystallise or unmix.", "cell": "Number 1 of 6. One cell's values scatter about the glass's.", "atoms_in_the_cell": {"Hf": 33, "Mg": 6, "N": 14, "O": 51}, "structure": {"method": "A learned potential's quench, last relaxed in r²SCAN+rVV10 by our DFT code.", "cubic_cell_side_angstrom": 11.013, "positions_angstrom": {"Hf": [[8.86, 4.15, 5.87], [5.78, 0.9, 7.7], [2.52, 10.71, 2.03], [3.8, 11.01, 10.29], [10.5, 0.9, 1.77], [0.06, 0.71, 5.01], [10.73, 7.01, 3.22], [0.44, 4.26, 1.55], [9.07, 3.81, 9.76], [7.32, 6.95, 3.64], [8.25, 4.0, 2.26], [1.92, 8.5, 9.2], [0.41, 6.65, 6.38], [6.27, 5.01, 8.07], [5.49, 3.03, 10.63], [7.08, 6.07, 10.89], [8.02, 1.13, 4.49], [1.98, 7.7, 1.14], [9.14, 1.4, 7.63], [8.32, 9.25, 6.81], [1.54, 4.86, 9.61], [9.14, 8.88, 1.15], [1.75, 1.14, 7.64], [2.93, 3.75, 6.74], [5.55, 1.16, 2.27], [2.2, 9.02, 5.19], [5.54, 9.37, 4.88], [5.9, 8.57, 8.78], [5.4, 8.78, 1.27], [3.5, 3.6, 2.96], [7.72, 0.18, 10.42], [9.58, 7.22, 9.0], [3.91, 6.75, 7.05]], "Mg": [[5.68, 4.29, 4.97], [4.12, 6.53, 10.42], [0.27, 10.73, 10.1], [3.99, 7.03, 3.34], [0.61, 3.76, 4.85], [3.33, 1.24, 5.02]], "N": [[9.59, 10.74, 0.33], [5.87, 6.91, 7.51], [9.91, 2.8, 1.68], [1.98, 6.78, 10.34], [9.63, 2.43, 5.18], [5.9, 7.71, 10.61], [5.75, 8.14, 3.19], [8.11, 5.54, 9.06], [5.58, 10.64, 9.39], [1.48, 2.12, 5.79], [5.43, 4.99, 10.04], [0.56, 7.9, 4.78], [4.53, 10.66, 1.27], [2.43, 9.45, 0.13]], "O": [[8.74, 1.84, 9.68], [9.47, 0.23, 3.43], [1.83, 3.05, 8.37], [0.05, 8.38, 1.72], [9.69, 7.73, 6.97], [9.39, 10.84, 6.07], [9.84, 5.28, 2.46], [7.96, 8.48, 8.66], [8.0, 10.92, 8.34], [0.11, 5.98, 8.35], [1.0, 0.31, 3.31], [6.23, 2.59, 8.74], [3.96, 7.79, 5.26], [7.44, 8.31, 5.26], [7.24, 1.38, 6.34], [9.42, 3.45, 7.75], [8.89, 7.34, 10.97], [3.88, 1.93, 10.26], [3.81, 10.38, 5.0], [8.87, 7.94, 2.96], [7.64, 4.97, 4.23], [3.58, 1.36, 2.97], [7.19, 2.43, 3.21], [2.12, 4.15, 0.41], [6.63, 1.43, 0.52], [7.01, 4.05, 6.47], [7.26, 9.68, 0.94], [2.58, 8.9, 3.02], [7.67, 3.95, 0.28], [1.31, 6.11, 2.35], [3.94, 7.19, 1.36], [7.22, 5.9, 1.88], [1.27, 10.55, 6.15], [10.7, 4.55, 10.56], [10.92, 0.82, 8.36], [4.64, 4.84, 6.59], [4.02, 3.06, 4.86], [1.23, 0.72, 0.74], [4.98, 3.08, 1.65], [3.9, 1.46, 7.12], [10.31, 5.4, 5.17], [1.49, 3.52, 3.12], [1.98, 7.9, 7.05], [2.31, 10.61, 8.87], [1.81, 5.11, 5.85], [3.89, 8.06, 8.71], [2.97, 5.34, 8.24], [4.5, 5.2, 3.56], [6.16, 9.86, 6.82], [10.93, 8.79, 9.38], [6.32, 0.01, 3.88]]}}, "density": {"method": "The volume that VASP's r²SCAN+rVV10 gave after the learned potential's quench.", "known_error": "It was 4% from the measured density (root mean square) in 45 oxide glasses and dense films.", "g_per_cm3": 8.76}, "thermal_conductivity": {"method": "Calculated by the harmonic theory of Allen and Feldman, in r²SCAN+rVV10 without spin, by our plane-wave PAW DFT code. That relaxed the cell's atoms again at its volume, to 0.003 eV/Å, and found its force constants by perturbation theory, at 500 eV and Γ. They were interpolated to 4×4×4 wavevectors, with the long-ranged forces of the Born charges. A mode's diffusivity sums its couplings to the others by the heat flux, and we gave that sum's delta function a Gaussian's standard deviation of 1.1 meV, which is four spacings of the lower half of the modes. The modes have Bose–Einstein statistics, and the structure is frozen at every temperature. Anharmonicity, the long free paths of sound waves, any electrons' heat and a film's interfaces are left out.", "known_error": "It usually reads low, and it failed its check on films. For about 55 bulk oxide glasses at room temperature, it gave a median 0.8 of the measured value, and 0.65 to 1.1 for eight in ten. About a quarter of those were measured as diffusivities, which we multiplied by our own heat capacities. For 19 oxide and nitride films the median was 0.8 too, but that range was 0.5 to 1.6, and it predicted the changes between one laboratory's films no better than assuming none. In–Zn and In–Ga–Zn oxides read 0.45 to 0.75, and no oxide of Hf or Zr could be checked. Other temperatures are nearly unchecked, and the cold values can be much lower still, as Si₃N₄'s was at 100 K.", "at_300_k_w_per_m_k": 0.79, "along_x_y_and_z_at_300_k_w_per_m_k": [0.806, 0.789, 0.776], "by_temperature_w_per_m_k": {"100 K": 0.396, "150 K": 0.537, "200 K": 0.647, "250 K": 0.73, "300 K": 0.79, "400 K": 0.867, "500 K": 0.911, "600 K": 0.937}}, "dielectric_response": {"method": "Perturbation theory in r²SCAN+rVV10 by our DFT code, on a shifted 2×2×2 mesh, with the ions' part from the harmonic modes at Γ. One soft mode can dominate that part in a cell.", "known_error": "These weren't themselves checked against measurements. In 356 oxide cells both constants were a median 2% above those of a method in VASP, whose static constant erred by about 25% against measured oxides. That one was 1.6 to 1.8 times too high for five of nine films with much La or Zr, and only 0.4 to 0.6 of the four highest measured constants, those of Nb₂O₅, SrTa₂O₆, LaLuO₃ and a bismuth borate.", "electronic_dielectric_constant": 4.69, "static_dielectric_constant": 18.0, "mean_born_charges_e": {"Hf": 4.83, "Mg": 2.11, "N": -3.09, "O": -2.53}}, "notes_on_the_results": {"remarks": ["1 of the 6 melts showed Bragg peaks at first, and ended amorphous only when cooled again, faster."]}, "run_times": ["r²SCAN+rVV10 relaxation, perturbation theory with a field and Allen–Feldman sums in our DFT code (104 atoms): 1,018 s on 16 vCPUs (AMD EPYC)."]}